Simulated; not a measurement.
{"formula": "Ce(CN2)Br", "space_group": "P2_1/m", "property": "relaxed structure and formation energy", "method": {"name": "r²SCAN", "program": "dft", "known_error": "On compounds other than oxides and halides in our tests, it missed measured formation enthalpies by 0.06 eV per atom and volumes by 1.6% on average. Its competing phases and elements may have used any of our builds. Put on one zero, their energies agreed within 0.13 meV per atom in nine of ten, but about one magnetic run in fifty ended in another state."}, "notes": ["A learned potential took the relaxation's first steps, and DFT finished it. No distortion of lower symmetry was looked for, except any that an order of spins or orbitals brings, so the crystal may be unstable against one.", "The hull is built from a list of measured and predicted phases of these elements, in the same method. Most of those were relaxed by a learned potential and then loosely by DFT, which in a few left the potential's cell as it was.", "A label such as N1 counts that element's sites, in the structure's order.", "Our list of phases has no other structure of this formula, so none was compared.", "r²SCAN leaves the 4f electron of trivalent Ce at the Fermi level, which can make an insulator a metal. A partly filled 4f shell has several states in r²SCAN, and a calculation can end in one that is up to 0.1 eV per atom above the lowest.", "Its gap is called direct or indirect in the zone of the magnetic cell, which is twice as large as the crystal's primitive cell and folds its bands.", "r²SCAN can choose the wrong magnetic order, or give one to a crystal that really has none.", "The moment on Ce is the spin alone, without the orbital moment, which opposes the spin and is usually larger."], "caution": "Some of these results are doubtful; see the notes after them.", "structure": {"cell": {"a": 5.377, "b": 4.032, "c": 7.785, "beta": 99.66}, "sites": [["Ce", "2e", 0.172, 0.25, 0.2242], ["C", "2e", 0.3502, 0.25, 0.8633], ["N", "2e", 0.1267, 0.25, 0.8851], ["N", "2e", 0.5701, 0.25, 0.8461], ["Br", "2e", 0.7405, 0.25, 0.4532]], "relaxed_in": "r²SCAN", "before_relaxation": {"source": "a calculated one from the Open Quantum Materials Database", "space_group": "P2_1/m", "cell": {"a": 5.422, "b": 4.02, "c": 7.785, "beta": 99.98}, "sites": [["Ce", "2e", 0.1744, 0.25, 0.2273], ["C", "2e", 0.3479, 0.25, 0.8624], ["N", "2e", 0.125, 0.25, 0.8845], ["N", "2e", 0.5672, 0.25, 0.8445], ["Br", "2e", 0.7415, 0.25, 0.4552]]}}, "values": {"formation_energy_eV_per_atom": -1.258, "energy_above_hull_meV_per_atom": 0, "cohesive_energy_eV_per_atom": 5.76, "band_gap_eV": 1.01, "gap_is_direct": true, "least_direct_gap_eV": 1.01, "density_g_per_cm3": 5.19, "volume_Å3_per_atom": 16.64, "magnetic_order": "antiferromagnetic", "kind_of_order_is_decided_in_this_method": false, "net_moment_μB_per_formula_unit": 0.0, "dimensions_of_bonding": 3, "is_polar": false, "nearest_neighbours_Å": {"C–N": 1.21, "Ce–N": 2.56, "Ce–Br": 3.15}, "neighbours": {"Ce": "5 N (2 at 2.56, 1 at 2.61 and 2 at 2.63 Å) and 4 Br (1 at 3.15, 2 at 3.19 and 1 at 3.27 Å)", "C": "2 N at 1.21 and 1.24 Å (178° apart)", "N1": "1 C at 1.24 Å and 3 Ce (1 at 2.61 and 2 at 2.63 Å)", "N2": "1 C at 1.21 Å and 2 Ce at 2.56 Å", "Br": "4 Ce (1 at 3.15, 2 at 3.19 and 1 at 3.27 Å)"}, "shortest_distances_of_other_pairs_Å": {"Ce–C": 3.12}, "lowest_mixture_of_other_formulas": [{"formula": "Ce2(CN2)3", "space_group": "C2/m", "share_of_atoms": 0.733, "formation_energy_eV_per_atom": -0.881, "structure_is_from": "the Materials Project"}, {"formula": "CeBr3", "space_group": "P6_3/m", "share_of_atoms": 0.267, "formation_energy_eV_per_atom": -2.204, "structure_is_from": "the Materials Project"}], "energy_above_that_mixture_meV_per_atom": -24}, "notes_on_the_results": {"notes": ["Through its 5 N and 4 Br, Ce shares faces with 2 Ce, edges with 6 Ce, and corners with 2 Ce. That count leaves out C.", "The formation energy is relative to fcc Ce, graphite, N₂ molecules and solid Br₂.", "The magnetic order is undecided, since the states that were compared may fill their orbitals differently.", "Beside the open 4f shell of trivalent Ce, the gap in r²SCAN usually opens at the 4f levels, and one of this size was typically a third of HSE06's in our tests."]}, "run_times": {"relaxation_and_ground_state": ["The learned potential PET-MAD, first guess at the structure, which DFT may not use (10 atoms): 12 s on 4 vCPUs (Intel Xeon).", "r²SCAN single point, 10 runs (spin-polarised): from 35 s (10 atoms, 80 k-points, light settings) to 4.0 min (20 atoms, 36 k-points, light settings) on 4 vCPUs (Intel Xeon), summing to 14 min.", "r²SCAN single point, 4 runs (spin-polarised): from 12 s (20 atoms, 40 k-points, light settings) to 32 s (10 atoms, 288 k-points) on 16 vCPUs, summing to 85 s.", "r²SCAN relaxation, 2 runs (10 atoms, 120 k-points, spin-polarised): 40 s (2 steps) and 78 s (8 steps) on 16 vCPUs (Intel Xeon).", "r²SCAN single point (10 atoms, 72 k-points, light settings): 16 s on 4 vCPUs (Intel Xeon).", "r²SCAN single point, 3 runs (20 atoms, spin-polarised): from 10 s (45 k-points, light settings) to 41 s (120 k-points) on 16 vCPUs, summing to 69 s.", "r²SCAN relaxation (20 atoms, 36 k-points, spin-polarised, 6 steps): 23 s on 16 vCPUs (Intel Xeon).", "r²SCAN single point with band energies, 2 runs (20 atoms, 120 k-points, spin-polarised): 38 s (bands at 112 k-points) and 59 s (bands at 45 k-points) on 16 vCPUs (Intel Xeon).", "Together these used 2.7 vCPU-hours."]}}